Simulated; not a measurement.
{"title": "On amorphous AlF₃, one Al atom takes 1 Me₂amd in exchange for the surface's halide", "sort": "ligand exchange", "process": "A model of a step in thermal atomic layer etching. Materials and reagents are varied systematically, so this pair needn't be a known or workable etch.", "surface": "amorphous AlF₃. The reacting atom is one of the top Al atoms, chosen for its low coordination. It starts with 5 F as neighbours, of which 1 F is terminal.", "notation": "Each energy is that of its equation's right side less the left, so it's negative where energy is released. What isn't in square brackets is a gas. Me₂amd is N,N'-dimethylacetamidinate.", "series": [{"series": "On fluorides and fluorinated surfaces, a metal atom takes 1 Me₂amd in exchange for the surface's halide", "what_changes": "the surface", "here": "amorphous AlF₃"}, {"series": "On surfaces of AlF₃, a metal atom takes 1 Me₂amd in exchange for the surface's halide", "what_changes": "the face or the site", "here": "amorphous AlF₃"}, {"series": "On amorphous AlF₃, one Al atom takes 1 of an anionic ligand in exchange for the surface's halide", "what_changes": "the ligand", "here": "Me₂amd"}, {"series": "On amorphous AlF₃, one Al atom takes one Me₂amd after another", "what_changes": "their number", "here": 1}], "method": {"slab": "The slab is the lowest of 16 melts that were quenched within about 25 ps by the learned potential PET-MAD with D3(BJ). Both its sides were relaxed in r²SCAN+rVV10 before its lowest atoms were held. For this record DFT relaxed all but the 46 held atoms of the slab's 104 (Al₂₆F₇₈), in a periodic cell of 11.80 by 11.80 Å at 90° (1.39 nm²) that is 30 Å high.", "dft": "Plane-wave PAW DFT in our DFT code, with a cutoff of 570 eV (around which the plane waves fade out), the Γ point alone, Gaussian smearing of 0.02 eV and a dipole correction. Each gas is one molecule in a box, at the same cutoff. Structures were converged on r²SCAN+rVV10's own forces, to 0.03 eV/Å unless a doubt says otherwise, by our optimiser, in which a learned potential only chooses the next point. Each energy is then a single point with a search for lower electronic states, magnetic ones included. The values in HSE06-D3(BJ), rev-vdW-DF2, RPBE and ωB97M-V are such single points on r²SCAN+rVV10's structures, and not those methods' own minima or saddles. RPBE has no dispersion term, so can put a state that dispersion binds, as it does a large adsorbed molecule, far too high.", "search": "Each changed surface was searched with the potential PET-MAD-S 1.6, learned from r²SCAN without spin, with D3(BJ) added, in 144 to 576 relaxations from random starts, short hot dynamics, ligands placed anew and hops of anions. Only forms in which every ligand is whole and bonded to the reacting atom, and no other metal atom has moved by over 1.6 Å, were counted. Those counts include a deeper search, from new starts and with more moves of anions, for the surface without its Al atom and 3 F. The vacancy was also searched without the limit on moves, which gained 0.1 eV at most. Molecules' shapes and spins were searched with the learned potential OrbMol-v2. DFT relaxed the lowest one or few of each, and its own lowest is given. A lower form may exist."}, "known_errors": ["This sort missed our check against the temperatures at which chlorosilanes and TiCl₄ begin to etch fluoride powders, which tests only an order. Over 17 cases, the energy of an atom's whole removal from one flat face in r²SCAN+rVV10 put 28 of 38 like pairs (74%) in the measured order, where the mark was 75% and chance gives 50%. Those cases rest on seven slabs, and no other ligand or sort of surface was tested.", "A search with twice the effort and another seed led DFT to a form of one of the changed surfaces over 0.1 eV lower in 11 of 46 repeated cases (by up to 1.33 eV). Those repeats were made without any deeper search. On halides, slabs with 1.5 to 2.1 times the atoms changed 12 cases' energies by 0.076 eV on average (2.1% of their mean size), and by at most 0.22. VASP, on the same structures and where it found the same total moments, changed 26 cases' energies by 0.035 eV on average (1.3% of their mean size), and by at most 0.18. A finer k-mesh changed 24 cases' energies by 0.007 eV on average (0.2% of their mean size), and by at most 0.08.", "With two or more ligands on the atom, one search alone can miss a far lower form. ", "Molecules and crystals passed our check of the changes between like cases, against measured or tabulated enthalpies, which include the vibrations that these energies lack. r²SCAN+rVV10's mean errors, with their shares of the enthalpies' mean size, were 0.17 eV (5%) for 19 sublimations of halides, 0.10 eV (9%) for 13 gaseous dimers and adducts, 0.31 eV (33%) for 9 gas reactions that each exchange two to four F for Cl (half of it from InF₃ alone) and 0.33 eV (35%) for 4 reactions that form gaseous acetylacetonates. In the first two groups its values mostly lie above the enthalpies. On r²SCAN+rVV10's structures the four shares were 4, 8, 50 and 52% in HSE06-D3(BJ); 11, 10, 39 and 46% in rev-vdW-DF2; 43, 42, 41 and 53% in RPBE; 4, 5, 35 and 24% in ωB97M-V.", "Energies are electronic ones, extrapolated to no smearing, with no zero-point, thermal or entropy terms and no spin–orbit coupling. They hold for this slab and coverage, and the slab's size wasn't varied for this case.", "These are differences between minima. No barrier was calculated, nor any decomposition of the ligands, and each gas is the one written molecule, though some would condense or form larger ones."], "doubts": ["An amorphous surface has many unlike sites, and this is one site of one small model."], "values": [{"quantity": "energy to take up the last ligand from its acid", "definition": "[the starting surface] + H(Me₂amd) → [the surface with 1 Me₂amd on its Al atom and 1 F fewer] + HF", "eV": {"r²SCAN+rVV10": 0.03, "HSE06-D3(BJ)": -0.06, "rev-vdW-DF2": 0.01, "RPBE": 0.42, "ωB97M-V": -0.03}, "agreement": "The 4 methods with dispersion lie on both sides of zero, and span 0.09 eV."}, {"quantity": "energy for the atom to leave with its ligands", "definition": "[the surface with 1 Me₂amd on its Al atom and 1 F fewer] → [the surface without its Al atom and 3 F] + AlF₂(Me₂amd)", "eV": {"r²SCAN+rVV10": 3.94, "HSE06-D3(BJ)": 3.51, "rev-vdW-DF2": 3.32, "RPBE": 1.75, "ωB97M-V": 3.84}, "agreement": "The 4 methods with dispersion agree on the sign, and span 0.62 eV, or 16% of r²SCAN+rVV10's value. RPBE, without dispersion, has the same sign as r²SCAN+rVV10."}, {"quantity": "energy for the atom to leave as its plain halide", "definition": "[the starting surface] → [the surface without its Al atom and 3 F] + AlF₃", "eV": {"r²SCAN+rVV10": 4.39, "HSE06-D3(BJ)": 3.93, "rev-vdW-DF2": 3.69, "RPBE": 2.43, "ωB97M-V": 4.2}, "agreement": "The 4 methods with dispersion agree on the sign, and span 0.70 eV, or 16% of r²SCAN+rVV10's value. RPBE, without dispersion, has the same sign as r²SCAN+rVV10."}, {"quantity": "energy of the whole removal from this site", "definition": "[the starting surface] + H(Me₂amd) → [the surface without its Al atom and 3 F] + AlF₂(Me₂amd) + HF", "eV": {"r²SCAN+rVV10": 3.98, "HSE06-D3(BJ)": 3.45, "rev-vdW-DF2": 3.33, "RPBE": 2.18, "ωB97M-V": 3.8}, "agreement": "The 4 methods with dispersion agree on the sign, and span 0.65 eV, or 16% of r²SCAN+rVV10's value. RPBE, without dispersion, has the same sign as r²SCAN+rVV10."}], "states": {"about": "All of these are r²SCAN+rVV10's, unless a key names another method. An atom's number is its place in the cell, and a bonded neighbour is any atom within about 1.3 times the sum of the covalent radii. A slab's gap and edges are those of the whole thin slab at its k-points, surface states and underside included, so they aren't the material's own. Where a molecule has no bound empty level, its LUMO is a state of its box. The dipole is the whole cell's, and is positive where its positive end is on top. Numbers differ from state to state. Positions are those of the reacting atom, its ligands and their bonded neighbours, or of the atoms around a vacancy, with the vacuum along +z.", "each": [{"state": "the starting surface", "formula": "Al₂₆F₇₈", "bonded_neighbours_Å": {"Al17": "F99 1.64, F79 1.80, F37 1.80, F102 1.83, F95 1.86"}, "bonds_that_tie_it_to_the_surface_Å": {"Al17": [1.8, 1.8, 1.83, 1.86]}, "bader_charges_e": {"Al17": 2.64}, "gap_eV": {"r²SCAN+rVV10": 6.56, "HSE06-D3(BJ)": 7.94}, "band_edges_from_the_vacuum_eV": {"r²SCAN+rVV10": {"highest_filled": -9.36, "lowest_empty": -2.8}, "HSE06-D3(BJ)": {"highest_filled": -10.57, "lowest_empty": -2.63}}, "dipole_e_Å": 0.62, "positions_Å": "Al17 8.90 16.93 15.01; F37 7.12 16.92 14.73; F79 10.69 17.07 14.83; F95 8.91 18.77 14.82; F99 8.87 16.38 16.55; F102 8.98 15.66 13.69"}, {"state": "the surface with 1 Me₂amd on its Al atom and 1 F fewer", "formula": "Al₂₆C₄H₉N₂F₇₇", "other_starts_relaxed_by_dft_lie_higher_by_eV": [0.0, 0.03, 0.05], "bonded_neighbours_Å": {"Al17": "F37 1.82, F78 1.82, F98 1.94, F94 2.04, N108 1.92, N104 1.92, C106 2.34"}, "bonds_that_tie_it_to_the_surface_Å": {"Al17": [1.82, 1.82, 1.94, 2.04]}, "ligands'_bonds_to_metal_atoms_Å": ["Me₂amd: N104–Al17 1.92, C106–Al17 2.34, N108–Al17 1.92"], "rise_from_its_starting_place_Å": 0.16, "bader_charges_e": {"Al17": 2.61, "N104": -1.46, "N108": -1.46, "sum over the ligands": -0.78}, "gap_eV": {"r²SCAN+rVV10": 3.7, "HSE06-D3(BJ)": 4.46}, "band_edges_from_the_vacuum_eV": {"r²SCAN+rVV10": {"highest_filled": -5.16, "lowest_empty": -1.46}, "HSE06-D3(BJ)": {"highest_filled": -5.76, "lowest_empty": -1.3}}, "dipole_e_Å": 1.74, "positions_Å": "Al17 8.91 16.81 15.18; F37 7.14 16.92 14.78; F78 10.69 17.02 14.84; F94 8.94 18.81 14.78; F98 8.97 15.72 13.56; N104 8.87 15.23 16.27; C105 8.75 13.79 16.29; C106 8.91 15.98 17.37; C107 8.95 15.42 18.75; N108 8.91 17.26 17.04; C109 9.04 18.35 17.97; H110 9.66 13.31 16.68; H111 7.90 13.46 16.90; H112 8.59 13.43 15.28; H113 9.07 16.20 19.50; H114 8.02 14.88 18.95; H115 9.77 14.71 18.83; H116 10.02 18.38 18.45; H117 8.27 18.32 18.75; H118 8.91 19.29 17.42"}, {"state": "H(Me₂amd)", "formula": "C₄H₁₀N₂", "other_starts_relaxed_by_dft_lie_higher_by_eV": [0.05], "bonded_neighbours_Å": {"H1": "N2 1.00"}, "bader_charges_e": {"H1": 0.39, "N6": -1.24}}, {"state": "HF", "formula": "HF", "bonded_neighbours_Å": {"H1": "F2 0.92"}, "bader_charges_e": {"H1": 0.72, "F2": -0.72}}, {"state": "the surface without its Al atom and 3 F", "formula": "Al₂₅F₇₅", "other_starts_relaxed_by_dft_lie_higher_by_eV": [0.28, 0.29, 0.43, 0.45, 0.72], "bonded_neighbours_Å": {"F36": "Al21 1.72, Al14 1.96", "F92": "Al14 1.66", "Al10": "F100 1.73, F44 1.73, F66 1.75, F70 1.76, F59 1.83", "Al14": "F92 1.66, F35 1.85, F45 1.86, F66 1.86, F89 1.87, F36 1.96", "Al21": "F26 1.71, F36 1.72, F37 1.75, F42 1.80, F75 1.82", "Al23": "F76 1.71, F97 1.73, F59 1.74, F96 1.76, F34 1.80", "F96": "Al23 1.76, Al16 1.88", "Al16": "F30 1.63, F87 1.76, F88 1.80, F81 1.87, F96 1.88"}, "gap_eV": {"r²SCAN+rVV10": 6.15, "HSE06-D3(BJ)": 7.52}, "dipole_e_Å": 0.1, "positions_Å": "Al10 11.56 5.80 13.32; Al14 8.76 7.96 13.40; Al16 12.35 1.02 14.53; Al21 5.82 6.28 13.56; Al23 10.15 2.70 12.50; F36 7.53 6.43 13.46; F92 8.89 7.92 15.05; F96 10.89 2.07 13.97"}, {"state": "AlF₂(Me₂amd)", "formula": "AlC₄H₉N₂F₂", "bonded_neighbours_Å": {"Al1": "F3 1.65, F2 1.65, N4 1.90, N8 1.90, C6 2.30"}, "bader_charges_e": {"Al1": 2.57, "F2": -0.89, "F3": -0.89, "N4": -1.47, "N8": -1.47}, "homo_lumo_gap_eV": {"r²SCAN+rVV10": 4.55, "HSE06-D3(BJ)": 5.52}, "positions_Å": "Al1 9.97 9.47 9.95; F2 11.59 9.46 9.61; F3 9.60 9.44 11.56; N4 8.90 10.60 8.87; C5 8.53 11.95 8.50; C6 8.36 9.52 8.30; C7 7.32 9.58 7.24; N8 8.88 8.41 8.82; C9 8.49 7.08 8.42; H10 9.06 12.65 9.14; H11 8.80 12.18 7.46; H12 7.46 12.13 8.63; H13 6.41 10.04 7.65; H14 7.07 8.60 6.86; H15 7.66 10.21 6.42; H16 8.72 6.88 7.36; H17 9.04 6.36 9.01; H18 7.42 6.89 8.58"}, {"state": "AlF₃", "formula": "AlF₃", "bonded_neighbours_Å": {"Al1": "F4 1.63, F3 1.63, F2 1.63"}, "bader_charges_e": {"Al1": 2.6, "F4": -0.87}}]}, "run_times": ["r²SCAN+rVV10 relaxation in our DFT code, with the learned potential PET-MAD choosing the steps, 16 runs (100 to 118 atoms): 39 to 110 s each on 16 vCPUs (AMD EPYC, Intel Xeon).", "r²SCAN+rVV10 single point in our DFT code, with a search for lower electronic states, 16 runs (100 to 118 atoms): 46 to 218 s each on 16 vCPUs (AMD EPYC, Intel Xeon).", "search for low forms with the learned potential PET-MAD and D3(BJ), 3 runs (100 to 118 atoms): 1,633 to 2,497 s each on 16 vCPUs (AMD EPYC).", "search for low forms with the learned potential PET-MAD and D3(BJ), 4 runs (100 to 104 atoms): 1,318 to 2,254 s each on 32 vCPUs (AMD EPYC).", "rev-vdW-DF2 single point in our DFT code, with a search for lower electronic states, 4 runs (100 to 118 atoms): 31 to 70 s each on 16 vCPUs (AMD EPYC, Intel Xeon).", "RPBE single point in our DFT code, with a search for lower electronic states, 4 runs (100 to 118 atoms): 21 to 107 s each on 16 vCPUs (AMD EPYC, Intel Xeon).", "HSE06-D3(BJ) single point in our DFT code, with a search for lower electronic states, 2 runs (100 to 104 atoms): 11 s each on one H200.", "ωB97M-V single point in our DFT code, with a search for lower electronic states, 2 runs (100 to 104 atoms): 31 to 33 s each on one H200.", "HSE06-D3(BJ) single point in our DFT code, with a search for lower electronic states (118 atoms): 320 s on 16 vCPUs (AMD EPYC).", "ωB97M-V single point in our DFT code, with a search for lower electronic states (118 atoms): 1,139 s on 16 vCPUs (Intel Xeon).", "search for a molecule's low forms with the learned potential OrbMol-v2, 4 runs (2 to 18 atoms): 16 to 80 s each on 8 vCPUs (AMD EPYC).", "r²SCAN+rVV10 relaxation of a molecule in our DFT code, with the learned potential OrbMol-v2 choosing the steps, 5 runs (2 to 18 atoms): 12 to 102 s each on 16 vCPUs (AMD EPYC, Intel Xeon).", "r²SCAN+rVV10 single point of a molecule in our DFT code, with a search for lower electronic states, 4 runs (2 to 16 atoms): 29 to 47 s each on 8 vCPUs (AMD EPYC).", "rev-vdW-DF2 single point of a molecule in our DFT code, with a search for lower electronic states, 3 runs (2 to 16 atoms): 18 to 47 s each on 8 vCPUs (AMD EPYC).", "RPBE single point of a molecule in our DFT code, with a search for lower electronic states, 3 runs (2 to 16 atoms): 9 to 29 s each on 8 vCPUs (AMD EPYC).", "HSE06-D3(BJ) single point of a molecule in our DFT code, with a search for lower electronic states, 2 runs (16 to 18 atoms): 27 to 95 s each on 16 vCPUs (AMD EPYC, Intel Xeon).", "ωB97M-V single point of a molecule in our DFT code, with a search for lower electronic states, 2 runs (16 to 18 atoms): 129 to 398 s each on 16 vCPUs (AMD EPYC, Intel Xeon).", "HSE06-D3(BJ) single point of a molecule in our DFT code, with a search for lower electronic states, 2 runs (2 to 4 atoms): 19 to 20 s each on 8 vCPUs (AMD EPYC).", "ωB97M-V single point of a molecule in our DFT code, with a search for lower electronic states, 2 runs (2 to 4 atoms): 63 to 66 s each on 8 vCPUs (AMD EPYC).", "HSE06-D3(BJ) single point in our DFT code, with a search for lower electronic states (100 atoms): 17 s on one H100.", "ωB97M-V single point in our DFT code, with a search for lower electronic states (100 atoms): 36 s on one H100.", "r²SCAN+rVV10 single point of a molecule in our DFT code, with a search for lower electronic states (18 atoms): 91 s on 16 vCPUs (Intel Xeon).", "rev-vdW-DF2 single point of a molecule in our DFT code, with a search for lower electronic states (18 atoms): 38 s on 16 vCPUs (AMD EPYC).", "RPBE single point of a molecule in our DFT code, with a search for lower electronic states (18 atoms): 30 s on 16 vCPUs (Intel Xeon)."]}